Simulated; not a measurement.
{"material": "amorphous SiO₂/largely crystalline HfO₂ with an oxide layer of 50% Dy and 50% W", "family": "dipole layers between amorphous silica and largely crystalline hafnia", "design": {"dopant": "Dy", "codopant": "W", "share": 50}, "added_cations_1e14_per_cm2": {"Dy": 3.63, "W": 3.63}, "method": "Learned potentials made this structure. NEP89 quenched the two films, and PET-MAD relaxed them, and then, with every mass set to 25 u, melted the middle of the stack at 5000 K, held it at 3200 K for 4.5 ps, cooled it to 1400 K in 9 ps and then to 100 K, and relaxed it. r²SCAN in our DFT code at 500 eV (PAW, Γ point, dipole correction) then relaxed it for up to 12 steps, towards 0.12 eV/Å. Atoms tagged 0 stayed where the potentials put them, and those tagged 2 moved as one body. The undoped stacks' and crystalline oxides' values were calculated beforehand in our DFT code, with the same PAW files. A threshold shift is the vacuum step of a blank, which is the same stack with a layer of HfO₂, less this stack's. The learned potential is poor for open 4f shells, so it melted Y in place of Dy, and only the DFT relaxation tells the two apart. There Dy is trivalent, with its 4f electrons held in the core, so their levels are left out of the gap.", "check_against_measurements": "This method missed its check: for six elements, differences between mean shifts were 0.32 V off, where 0.25 was allowed and predicting no change gives 0.44. That supports a large change's direction, and not its size. The other quantities are unchecked. Measured with Dy alone, in other stacks: about −0.25 V from a 1 nm cap, of which an unknown share reached the interface (Van Elshocht et al., Journal of Vacuum Science and Technology B 27, 209, 2009). No measured shift was compared for W.", "limits": "There is no silicon channel, gate metal or fixed charge, and the layer was put at the interface by hand. The potentials have no explicit long-range electrostatics. PET-MAD's energies favour large dipoles more than r²SCAN's do, so it probably exaggerates differences between layers. The slab's free faces can set its gap. The melt's height is fixed by an assumed volume for each oxide, which the added thickness mostly repeats.", "note": "This is one small glass. Its step scatters from glass to glass by 0.6 to 1.2 V, depending on the layer, so only the mean of many is a prediction. A state's shares are as our DFT code divides it among the atoms, and another division would give other shares.", "caution": "Some of these results are doubtful; see the notes after them.", "zero_of_the_shifts": "The blank only adds HfO₂ to HfO₂, which should shift nothing, yet its vacuum step lies 0.26 ± 0.05 V from that of the stack with no layer, for an unknown cause. So the zero of these shifts is unsure by about that much, and those from the blank were mostly more negative than the measured ones.", "threshold_shift_of_all_cells_V": {"mean": -0.297, "standard_error": 0.073, "cells": 128, "mean_from_the_stack_with_no_layer": -0.032}, "r2SCAN": {"vacuum_step_hafnia_less_silica_eV": -0.503, "slab_gap_eV": 2.908, "highest_filled_state_shares": {"Si": 0.0, "O": 0.95, "Hf": 0.05, "Dy": 0.0, "W": 0.0}, "lowest_empty_state_shares": {"Si": 0.02, "O": 0.43, "Hf": 0.0, "Dy": 0.01, "W": 0.54}, "threshold_shift_V": -1.191, "largest_force_left_eV_per_angstrom": 0.118, "dopants": {"Dy": {"effective_coordination_number": 5.94, "oxygen_bond_angstrom": 2.286, "share_of_its_oxygens_on_Si": 0.14, "share_of_its_oxygens_on_Hf": 0.68}, "W": {"effective_coordination_number": 4.02, "oxygen_bond_angstrom": 1.807, "share_of_its_oxygens_on_Si": 0.28, "share_of_its_oxygens_on_Hf": 0.28}}, "Si_O_Si_bridges": 44, "oxygens_on_one_Si": 8, "O_O_bonds": 0}, "structure_from_the_learned_potentials": {"cell_angstrom": [10.5, 10.5, 30.0], "elements": "Si O O O O O Si O O O O O Si Si O Si O O O Si O O O Si O Si Si Si O O Si Si O Si Si Si O O O Si Si O Si O O Si O O O O O Si O Si O O O O Si O Si O Si O O O O O O O O O O O O O O O Hf Hf O O O O O Hf Hf Hf Hf O O O O O O O Hf O Hf Hf O Hf O Hf Hf O O O O O Hf O O O O O O Hf O O O Hf O O Hf Hf O Hf O O Hf O Hf Hf O Hf O O O O O O Hf Hf Dy O O O O W O W O Dy W O O O O O O O O Dy O Dy O W O O", "tags": "11011111001111111000010010000111011000100000100000101010101000101110011111122212122121211121221121222221222111211212211212111112221221221112221111111111111111111111111111", "positions_angstrom": [[9.947, 1.341, 11.814], [9.878, 5.547, 11.21], [5.498, 1.942, 7.784], [5.431, 8.28, 11.863], [6.828, 1.177, 14.448], [3.497, 7.835, 10.045], [2.45, 6.794, 9.381], [8.21, 10.281, 16.276], [8.62, 5.064, 6.684], [3.021, 6.167, 7.99], [2.074, 3.186, 14.634], [7.363, 4.925, 11.558], [6.933, 8.219, 12.507], [7.015, 0.846, 12.865], [10.388, 10.23, 12.059], [5.735, 5.065, 11.586], [5.381, 6.107, 10.378], [2.45, 4.68, 5.781], [6.457, 4.384, 8.013], [3.416, 8.642, 6.245], [3.221, 0.674, 7.424], [8.253, 5.933, 9.228], [1.993, 8.897, 7.041], [6.089, 3.212, 6.962], [2.796, 9.218, 17.067], [8.752, 9.887, 7.306], [2.376, 6.126, 6.475], [6.188, 8.374, 7.796], [5.011, 3.895, 5.958], [5.09, 3.66, 11.167], [0.932, 5.677, 11.588], [4.453, 2.206, 11.397], [9.232, 0.253, 6.006], [8.36, 5.984, 10.839], [6.918, 0.754, 16.042], [0.744, 7.982, 7.568], [3.233, 3.182, 7.776], [9.786, 8.64, 7.478], [1.067, 7.619, 9.109], [7.53, 5.58, 7.8], [8.826, 3.444, 6.585], [0.48, 1.343, 7.624], [0.002, 1.269, 6.064], [3.533, 9.895, 5.215], [8.396, 1.54, 12.271], [3.462, 3.5, 6.177], [7.404, 2.807, 6.114], [4.726, 8.61, 7.178], [8.807, 0.345, 8.625], [3.287, 2.171, 5.27], [2.007, 5.617, 10.387], [3.953, 1.818, 8.326], [1.027, 7.226, 12.201], [2.821, 0.724, 5.818], [1.431, 4.561, 12.602], [9.991, 2.781, 5.657], [7.343, 9.77, 12.696], [9.069, 2.975, 8.127], [5.063, 7.693, 10.416], [6.768, 6.92, 7.378], [9.789, 1.638, 8.684], [0.836, 6.633, 6.637], [1.82, 3.044, 13.066], [7.237, 9.408, 7.132], [3.968, 1.614, 9.934], [10.193, 1.757, 10.257], [7.005, 2.023, 17.023], [3.229, 7.18, 5.564], [1.272, 0.677, 5.303], [7.995, 7.464, 11.48], [5.646, 1.293, 12.071], [6.02, 8.502, 9.388], [10.246, 3.61, 16.484], [9.14, 5.333, 21.219], [8.98, 8.827, 20.984], [10.08, 5.364, 24.736], [2.023, 5.369, 24.775], [7.591, 3.621, 22.967], [1.72, 3.352, 16.551], [0.875, 0.114, 24.356], [6.532, 3.566, 19.121], [10.117, 3.613, 22.779], [2.024, 8.863, 24.776], [9.168, 3.366, 18.88], [4.824, 5.375, 24.717], [10.425, 0.082, 20.688], [3.455, 8.868, 23.241], [10.32, 3.66, 20.566], [2.537, 5.406, 19.205], [6.155, 8.772, 20.668], [4.826, 1.875, 24.719], [1.104, 10.402, 18.952], [10.117, 7.115, 22.779], [4.866, 7.12, 22.759], [6.236, 5.54, 20.741], [6.244, 1.927, 20.966], [8.708, 5.371, 23.263], [5.416, 0.042, 16.394], [8.707, 1.871, 23.263], [0.875, 7.116, 24.358], [7.593, 7.123, 22.968], [6.116, 0.123, 24.351], [4.825, 8.873, 24.715], [2.526, 8.836, 19.406], [0.876, 3.615, 24.358], [2.337, 0.115, 22.958], [4.865, 3.618, 22.763], [3.791, 0.052, 19.038], [3.669, 8.938, 21.109], [10.431, 8.817, 16.669], [6.117, 3.622, 24.35], [4.001, 3.898, 19.018], [6.521, 0.272, 19.125], [7.265, 5.373, 24.78], [0.902, 1.86, 20.786], [2.339, 3.618, 22.961], [10.08, 8.872, 24.735], [7.684, 9.16, 19.459], [8.921, 1.88, 21.082], [2.026, 1.865, 24.775], [1.366, 7.209, 18.75], [6.117, 7.123, 24.348], [3.683, 5.379, 21.1], [3.847, 7.137, 19.105], [5.053, 7.05, 20.726], [10.307, 0.081, 17.31], [0.49, 2.153, 12.729], [3.456, 1.868, 23.244], [7.267, 1.874, 24.785], [7.589, 0.125, 22.969], [5.245, 3.801, 20.686], [7.264, 8.874, 24.781], [3.455, 5.37, 23.243], [5.074, 0.208, 20.644], [2.336, 7.118, 22.956], [8.707, 8.874, 23.262], [7.871, 7.894, 18.097], [1.375, 1.236, 16.773], [3.751, 1.854, 21.095], [4.864, 0.121, 22.762], [10.084, 1.865, 24.732], [10.115, 0.112, 22.776], [10.354, 6.912, 20.595], [7.641, 1.98, 19.451], [2.53, 1.882, 19.332], [3.107, 2.389, 12.296], [5.981, 7.207, 16.169], [3.65, 2.163, 17.039], [9.105, 0.245, 19.006], [3.57, 0.309, 16.496], [3.513, 7.088, 14.926], [9.272, 4.888, 17.44], [9.414, 8.197, 13.918], [8.214, 7.907, 16.015], [0.31, 8.703, 13.034], [0.994, 8.754, 20.819], [3.249, 0.389, 14.842], [9.876, 6.224, 16.262], [1.432, 8.992, 14.291], [2.322, 5.25, 17.029], [1.335, 3.66, 18.814], [1.124, 5.363, 20.71], [5.042, 4.803, 15.468], [1.578, 7.31, 16.432], [9.619, 5.932, 18.866], [5.525, 3.66, 17.266], [7.589, 4.897, 16.98], [5.15, 6.443, 14.794], [5.193, 5.649, 12.981], [6.805, 7.483, 13.943]]}, "structure_after_r2SCAN": {"cell_angstrom": [10.5, 10.5, 30.0], "elements": "Si O O O O O Si O O O O O Si Si O Si O O O Si O O O Si O Si Si Si O O Si Si O Si Si Si O O O Si Si O Si O O Si O O O O O Si O Si O O O O Si O Si O Si O O O O O O O O O O O O O O O Hf Hf O O O O O Hf Hf Hf Hf O O O O O O O Hf O Hf Hf O Hf O Hf Hf O O O O O Hf O O O O O O Hf O O O Hf O O Hf Hf O Hf O O Hf O Hf Hf O Hf O O O O O O Hf Hf Dy O O O O W O W O Dy W O O O O O O O O Dy O Dy O W O O", "tags": "11011111001111111000010010000111011000100000100000101010101000101110011111122212122121211121221121222221222111211212211212111112221221221112221111111111111111111111111111", "positions_angstrom": [[10.024, 1.212, 11.746], [9.894, 5.35, 11.18], [5.498, 1.942, 7.784], [5.462, 8.14, 11.855], [6.952, 0.979, 14.334], [3.482, 7.734, 10.098], [2.425, 6.739, 9.385], [8.384, 10.022, 16.098], [8.62, 5.064, 6.684], [3.021, 6.167, 7.99], [2.246, 3.004, 14.529], [7.376, 4.744, 11.406], [6.988, 8.086, 12.441], [7.098, 0.706, 12.747], [10.456, 10.096, 11.871], [5.758, 4.946, 11.459], [5.411, 6.029, 10.279], [2.45, 4.68, 5.781], [6.457, 4.384, 8.013], [3.416, 8.642, 6.245], [3.221, 0.674, 7.424], [8.318, 5.898, 9.183], [1.993, 8.897, 7.041], [6.089, 3.212, 6.962], [2.971, 8.954, 16.881], [8.752, 9.887, 7.306], [2.376, 6.126, 6.475], [6.188, 8.374, 7.796], [5.011, 3.895, 5.958], [5.057, 3.568, 11.048], [0.95, 5.5, 11.532], [4.509, 2.088, 11.338], [9.232, 0.253, 6.006], [8.398, 5.836, 10.791], [7.088, 0.491, 15.904], [0.744, 7.982, 7.568], [3.233, 3.182, 7.776], [9.786, 8.64, 7.478], [1.069, 7.606, 9.108], [7.53, 5.58, 7.8], [8.826, 3.444, 6.585], [0.48, 1.343, 7.624], [0.002, 1.269, 6.064], [3.533, 9.895, 5.215], [8.471, 1.408, 12.168], [3.462, 3.5, 6.177], [7.404, 2.807, 6.114], [4.726, 8.61, 7.178], [8.807, 0.345, 8.625], [3.287, 2.171, 5.27], [1.968, 5.485, 10.283], [3.953, 1.818, 8.326], [1.068, 7.033, 12.152], [2.821, 0.724, 5.818], [1.483, 4.368, 12.507], [9.991, 2.781, 5.657], [7.412, 9.637, 12.513], [9.069, 2.975, 8.127], [5.066, 7.605, 10.399], [6.768, 6.92, 7.378], [9.789, 1.638, 8.684], [0.836, 6.633, 6.637], [1.89, 2.863, 12.993], [7.237, 9.408, 7.132], [3.998, 1.49, 9.895], [10.265, 1.749, 10.226], [7.198, 1.769, 16.868], [3.229, 7.18, 5.564], [1.272, 0.677, 5.303], [8.035, 7.302, 11.434], [5.737, 1.22, 11.986], [5.99, 8.472, 9.385], [10.441, 3.374, 16.308], [9.374, 5.073, 21.008], [9.222, 8.566, 20.777], [10.318, 5.103, 24.533], [2.261, 5.109, 24.572], [7.83, 3.361, 22.764], [1.902, 3.113, 16.445], [1.113, -0.147, 24.153], [6.743, 3.315, 18.923], [10.356, 3.352, 22.575], [2.263, 8.602, 24.572], [9.381, 3.128, 18.679], [5.063, 5.115, 24.514], [10.655, -0.16, 20.496], [3.694, 8.607, 23.038], [10.542, 3.406, 20.373], [2.765, 5.157, 19.032], [6.395, 8.514, 20.482], [5.065, 1.614, 24.516], [1.326, 10.162, 18.761], [10.355, 6.855, 22.576], [5.104, 6.859, 22.555], [6.465, 5.281, 20.546], [6.481, 1.672, 20.773], [8.946, 5.11, 23.06], [5.615, -0.24, 16.259], [8.946, 1.61, 23.06], [1.114, 6.855, 24.154], [7.832, 6.862, 22.764], [6.354, -0.137, 24.147], [5.063, 8.612, 24.512], [2.752, 8.584, 19.213], [1.115, 3.354, 24.154], [2.575, -0.145, 22.754], [5.103, 3.358, 22.559], [4.018, -0.206, 18.822], [3.908, 8.687, 20.899], [10.598, 8.568, 16.493], [6.356, 3.362, 24.147], [4.203, 3.625, 18.829], [6.743, 0.017, 18.938], [7.503, 5.112, 24.577], [1.142, 1.6, 20.611], [2.578, 3.358, 22.757], [10.319, 8.611, 24.532], [7.91, 8.917, 19.275], [9.157, 1.629, 20.873], [2.265, 1.604, 24.572], [1.568, 6.959, 18.565], [6.356, 6.862, 24.144], [3.918, 5.122, 20.892], [4.055, 6.88, 18.912], [5.295, 6.794, 20.525], [10.527, -0.172, 17.128], [0.552, 1.963, 12.724], [3.695, 1.607, 23.04], [7.506, 1.614, 24.582], [7.828, -0.136, 22.766], [5.468, 3.543, 20.492], [7.503, 8.614, 24.578], [3.694, 5.11, 23.04], [5.306, -0.053, 20.444], [2.575, 6.858, 22.753], [8.946, 8.613, 23.058], [8.048, 7.62, 17.949], [1.598, 0.967, 16.576], [3.992, 1.592, 20.894], [5.102, -0.14, 22.559], [10.323, 1.604, 24.528], [10.354, -0.149, 22.573], [10.577, 6.665, 20.405], [7.854, 1.732, 19.252], [2.758, 1.618, 19.164], [3.155, 2.208, 12.212], [6.126, 6.964, 16.088], [3.868, 1.894, 16.871], [9.326, -0.004, 18.808], [3.762, 0.048, 16.334], [3.628, 6.883, 14.854], [9.442, 4.645, 17.258], [9.502, 8.137, 13.796], [8.391, 7.661, 15.878], [0.394, 8.589, 12.883], [1.236, 8.511, 20.63], [3.512, 0.128, 14.665], [10.04, 5.985, 16.068], [1.521, 8.949, 14.109], [2.528, 4.998, 16.878], [1.537, 3.393, 18.643], [1.348, 5.118, 20.513], [5.201, 4.585, 15.304], [1.731, 7.04, 16.303], [9.828, 5.687, 18.667], [5.705, 3.399, 17.08], [7.753, 4.661, 16.801], [5.272, 6.255, 14.707], [5.282, 5.534, 12.865], [6.905, 7.36, 13.877]]}, "notes_on_the_results": {"known_limit": "Where our DFT code holds a lanthanide's 4f shell in the core, it uses pslibrary's PAW files with an added f projector. That projector was set by agreement with VASP, so a repeat in VASP isn't wholly independent. "}, "run_times": ["melt and quench of 2 cells with the learned potential PET-MAD, 64 runs (170 atoms): 2,054 to 5,430 s each on 4 vCPUs (AMD EPYC, Intel Xeon).", "r²SCAN relaxation in our DFT code, 128 runs (170 atoms): 115 to 960 s each on 16 vCPUs (AMD EPYC, Intel Xeon).", "HSE06 single point in our DFT code, 4 runs (170 atoms): 704 to 1,156 s each on 16 vCPUs (AMD EPYC, Intel Xeon)."]}